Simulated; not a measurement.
{"material": "amorphous Y₀.₇Sr₀.₃O₁.₃₅ on 4H-SiC", "family": "amorphous insulators on GaN and silicon carbide", "design": {"channel": "4H-SiC", "host": "Y", "guest": "Sr", "share": 0.3, "nitrogen": 0}, "what": "one periodic stack of amorphous Y₀.₇Sr₀.₃O₁.₃₅ and 4H-SiC(0001), with two interfaces", "formula": "Sr12Y28C120H24O66Si120", "method": "Quenched from the melt with the learned potential PET-MAD, and partly relaxed in r²SCAN with the channel's inner planes held. The barriers use this stack's line-up, HSE06 edges for the channel, and dielectric-dependent PBE0 edges for the vibrating glass. The channel is two mirrored halves, whose backs are capped with hydrogen and face each other across a gap.", "check_against_measurements": {"summary": "Barriers for holes were compared with 18 photoemission values from three groups, mostly of simple oxides on GaN. A change of insulator within one group's values was 0.63 eV off, against 1.03 eV for predicting no change, but among the metal oxides alone it was hardly better than predicting no change. Barriers for electrons failed the same check (1.6 eV off, no better than no change), and oxynitrides, the interface's own dipole and the other properties are unchecked.", "properties": {"barrier for holes": {"bar": "missed, with an error in a change of 0.63 eV, where 0.5 was allowed and predicting no change gives 1.03", "least_change_taken_as_resolved": "0.65 eV"}}, "failed": {"barrier for electrons": "an error in a change of 1.63 eV, against a bar of 0.50 and 1.60 for predicting no change"}}, "known_limit": "Against 12 measured cases on GaN and SiC, ten of this method's conduction edges were within about 0.8 eV, as often high as low. MgO's was about 3 eV too low, and that of an oxide of Al and Ti 1.5 eV too high. So a change in the barrier for electrons between insulators was no better than predicting none.", "caveats": ["By our own rule, a cell is partly crystallised if its cations' strongest Bragg peak is over half a perfect crystal's. Glassy ones have 0.15 to 0.4 of it, and some lie between.", "The hybrid's gaps of these glasses can miss those of real films by about 2 eV either way. Silica's is 9.9 eV against a measured 8.9 (Afanas'ev and Stesmans, 2000), and MgO's barriers on GaN are 2.3 eV for holes and 0.1 for electrons, against a measured 1.2 and 2.8 (Supardan and colleagues, 2019)."], "quench_ps": 14.1, "partly_crystallised": false, "strongest_bragg_peak_of_the_cations": 0.479, "barriers_ev": {"electrons": -0.787, "holes": 3.015}, "r2scan_gap_at_one_k_point_ev": 1.395, "largest_force_left_ev_angstrom": 0.18, "structure_from_learned_potential": {"lattice_angstrom": [[9.228, 5.328, 0.0], [-9.228, 5.328, 0.0], [0.0, 0.0, 48.518]], "sites_fractional": [["Si", 0.0053, 0.5044, 0.5636], ["Si", 0.161, 0.8363, 0.5638], ["Si", 0.9926, 0.9967, 0.5648], ["Si", 0.1688, 0.3307, 0.5649], ["Si", 0.3323, 0.6682, 0.5638], ["Si", 0.3324, 0.1677, 0.5657], ["Si", 0.4995, 0.5043, 0.5648], ["Si", 0.6649, 0.8351, 0.5657], ["Si", 0.4963, 0.9985, 0.5663], ["Si", 0.6633, 0.3328, 0.5656], ["Si", 0.833, 0.668, 0.5635], ["Si", 0.8414, 0.1768, 0.566], ["C", 0.1675, 0.6716, 0.551], ["C", 0.333, 0.0021, 0.5523], ["C", 0.1642, 0.1628, 0.5521], ["C", 0.3325, 0.5005, 0.5518], ["C", 0.4997, 0.8351, 0.552], ["C", 0.4989, 0.3354, 0.5525], ["C", 0.666, 0.6691, 0.5518], ["C", 0.8304, 0.0031, 0.5524], ["C", 0.666, 0.167, 0.5535], ["C", 0.8325, 0.4985, 0.5522], ["C", 0.9961, 0.8341, 0.5506], ["C", 0.0056, 0.3378, 0.5513], ["Si", 0.1669, 0.6675, 0.5126], ["Si", 0.3336, 0.0006, 0.5132], ["Si", 0.1661, 0.1657, 0.5132], ["Si", 0.333, 0.4998, 0.5129], ["Si", 0.5003, 0.8341, 0.5131], ["Si", 0.4997, 0.3336, 0.5133], ["Si", 0.6663, 0.6673, 0.513], ["Si", 0.8325, 0.0006, 0.5134], ["Si", 0.6664, 0.1664, 0.5137], ["Si", 0.8328, 0.4992, 0.513], ["Si", 0.9994, 0.8337, 0.5124], ["Si", 0.001, 0.3338, 0.5128], ["C", 0.1667, 0.5, 0.5001], ["C", 0.3333, 0.8333, 0.5001], ["C", 0.1667, 1.0, 0.5001], ["C", 0.3333, 0.3333, 0.5001], ["C", 0.5, 0.6667, 0.5001], ["C", 0.5, 0.1667, 0.5001], ["C", 0.6667, 0.5, 0.5001], ["C", 0.8333, 0.8333, 0.5001], ["C", 0.6667, 1.0, 0.5001], ["C", 0.8333, 0.3333, 0.5001], ["C", 0.0, 0.6667, 0.5001], ["C", 0.0, 0.1667, 0.5001], ["Si", 0.1667, 0.5, 0.461], ["Si", 0.3333, 0.8333, 0.461], ["Si", 0.1667, 1.0, 0.461], ["Si", 0.3333, 0.3333, 0.461], ["Si", 0.5, 0.6667, 0.461], ["Si", 0.5, 0.1667, 0.461], ["Si", 0.6667, 0.5, 0.461], ["Si", 0.8333, 0.8333, 0.461], ["Si", 0.6667, 1.0, 0.461], ["Si", 0.8333, 0.3333, 0.461], ["Si", 0.0, 0.6667, 0.461], ["Si", 0.0, 0.1667, 0.461], ["C", 0.1667, 0.6667, 0.448], ["C", 0.3333, 0.0, 0.448], ["C", 0.1667, 0.1667, 0.448], ["C", 0.3333, 0.5, 0.448], ["C", 0.5, 0.8333, 0.448], ["C", 0.5, 0.3333, 0.448], ["C", 0.6667, 0.6667, 0.448], ["C", 0.8333, 0.0, 0.448], ["C", 0.6667, 0.1667, 0.448], ["C", 0.8333, 0.5, 0.448], ["C", 0.0, 0.8333, 0.448], ["C", 0.0, 0.3333, 0.448], ["Si", 0.1667, 0.6667, 0.4091], ["Si", 0.3333, 0.0, 0.4091], ["Si", 0.1667, 0.1667, 0.4091], ["Si", 0.3333, 0.5, 0.4091], ["Si", 0.5, 0.8333, 0.4091], ["Si", 0.5, 0.3333, 0.4091], ["Si", 0.6667, 0.6667, 0.4091], ["Si", 0.8333, 0.0, 0.4091], ["Si", 0.6667, 0.1667, 0.4091], ["Si", 0.8333, 0.5, 0.4091], ["Si", 0.0, 0.8333, 0.4091], ["Si", 0.0, 0.3333, 0.4091], ["C", 1.0, 0.5, 0.3963], ["C", 0.1667, 0.8333, 0.3963], ["C", 0.0, 0.0, 0.3963], ["C", 0.1667, 0.3333, 0.3963], ["C", 0.3333, 0.6667, 0.3963], ["C", 0.3333, 0.1667, 0.3963], ["C", 0.5, 0.5, 0.3963], ["C", 0.6667, 0.8333, 0.3963], ["C", 0.5, 1.0, 0.3963], ["C", 0.6667, 0.3333, 0.3963], ["C", 0.8333, 0.6667, 0.3963], ["C", 0.8333, 0.1667, 0.3963], ["Si", 1.0, 0.5, 0.3572], ["Si", 0.1667, 0.8333, 0.3572], ["Si", 0.0, 0.0, 0.3572], ["Si", 0.1667, 0.3333, 0.3572], ["Si", 0.3333, 0.6667, 0.3572], ["Si", 0.3333, 0.1667, 0.3572], ["Si", 0.5, 0.5, 0.3572], ["Si", 0.6667, 0.8333, 0.3572], ["Si", 0.5, 1.0, 0.3572], ["Si", 0.6667, 0.3333, 0.3572], ["Si", 0.8333, 0.6667, 0.3572], ["Si", 0.8333, 0.1667, 0.3572], ["C", 0.1667, 0.6667, 0.3442], ["C", 0.3333, 0.0, 0.3442], ["C", 0.1667, 0.1667, 0.3442], ["C", 0.3333, 0.5, 0.3442], ["C", 0.5, 0.8333, 0.3442], ["C", 0.5, 0.3333, 0.3442], ["C", 0.6667, 0.6667, 0.3442], ["C", 0.8333, 0.0, 0.3442], ["C", 0.6667, 0.1667, 0.3442], ["C", 0.8333, 0.5, 0.3442], ["C", 0.0, 0.8333, 0.3442], ["C", 0.0, 0.3333, 0.3442], ["H", 0.1667, 0.6667, 0.3222], ["H", 0.3333, 0.0, 0.3222], ["H", 0.1667, 0.1667, 0.3222], ["H", 0.3333, 0.5, 0.3222], ["H", 0.5, 0.8333, 0.3222], ["H", 0.5, 0.3333, 0.3222], ["H", 0.6667, 0.6667, 0.3222], ["H", 0.8333, 0.0, 0.3222], ["H", 0.6667, 0.1667, 0.3222], ["H", 0.8333, 0.5, 0.3222], ["H", 0.0, 0.8333, 0.3222], ["H", 0.0, 0.3333, 0.3222], ["Si", 0.0076, 0.5012, 0.9999], ["Si", 0.1592, 0.8323, 0.9993], ["Si", 0.0022, 0.0112, 0.9992], ["Si", 0.1788, 0.3408, 0.9991], ["Si", 0.3346, 0.677, 0.9977], ["Si", 0.3292, 0.159, 0.9994], ["Si", 0.5026, 0.5039, 0.9992], ["Si", 0.6686, 0.8325, 0.9994], ["Si", 0.5031, 0.0044, 0.0004], ["Si", 0.6729, 0.3362, 0.0003], ["Si", 0.8343, 0.6628, 0.9986], ["Si", 0.8375, 0.1733, 0.001], ["C", 0.1682, 0.6707, 0.0127], ["C", 0.3321, 0.9967, 0.0129], ["C", 0.1712, 0.1711, 0.013], ["C", 0.339, 0.5099, 0.012], ["C", 0.5034, 0.8369, 0.0124], ["C", 0.5002, 0.3327, 0.0114], ["C", 0.6694, 0.6669, 0.0124], ["C", 0.8323, 0.0025, 0.0127], ["C", 0.669, 0.1698, 0.0135], ["C", 0.8382, 0.5007, 0.0131], ["C", 0.9963, 0.837, 0.012], ["C", 0.0074, 0.3352, 0.0131], ["Si", 0.1672, 0.6675, 0.0515], ["Si", 0.3327, 0.999, 0.0517], ["Si", 0.1675, 0.1674, 0.0517], ["Si", 0.3343, 0.5022, 0.0513], ["Si", 0.5003, 0.8335, 0.0515], ["Si", 0.4997, 0.3332, 0.0512], ["Si", 0.6672, 0.6667, 0.0515], ["Si", 0.833, 0.0001, 0.0517], ["Si", 0.667, 0.1672, 0.0522], ["Si", 0.8344, 0.5004, 0.0518], ["Si", 0.999, 0.8339, 0.0512], ["Si", 0.0017, 0.3337, 0.0518], ["C", 0.1667, 0.5, 0.0648], ["C", 0.3333, 0.8333, 0.0648], ["C", 0.1667, 1.0, 0.0648], ["C", 0.3333, 0.3333, 0.0648], ["C", 0.5, 0.6667, 0.0648], ["C", 0.5, 0.1667, 0.0648], ["C", 0.6667, 0.5, 0.0648], ["C", 0.8333, 0.8333, 0.0648], ["C", 0.6667, 1.0, 0.0648], ["C", 0.8333, 0.3333, 0.0648], ["C", 0.0, 0.6667, 0.0648], ["C", 0.0, 0.1667, 0.0648], ["Si", 0.1667, 0.5, 0.1038], ["Si", 0.3333, 0.8333, 0.1038], ["Si", 0.1667, 1.0, 0.1038], ["Si", 0.3333, 0.3333, 0.1038], ["Si", 0.5, 0.6667, 0.1038], ["Si", 0.5, 0.1667, 0.1038], ["Si", 0.6667, 0.5, 0.1038], ["Si", 0.8333, 0.8333, 0.1038], ["Si", 0.6667, 1.0, 0.1038], ["Si", 0.8333, 0.3333, 0.1038], ["Si", 0.0, 0.6667, 0.1038], ["Si", 0.0, 0.1667, 0.1038], ["C", 0.1667, 0.6667, 0.1168], ["C", 0.3333, 0.0, 0.1168], ["C", 0.1667, 0.1667, 0.1168], ["C", 0.3333, 0.5, 0.1168], ["C", 0.5, 0.8333, 0.1168], ["C", 0.5, 0.3333, 0.1168], ["C", 0.6667, 0.6667, 0.1168], ["C", 0.8333, 0.0, 0.1168], ["C", 0.6667, 0.1667, 0.1168], ["C", 0.8333, 0.5, 0.1168], ["C", 0.0, 0.8333, 0.1168], ["C", 0.0, 0.3333, 0.1168], ["Si", 0.1667, 0.6667, 0.1557], ["Si", 0.3333, 0.0, 0.1557], ["Si", 0.1667, 0.1667, 0.1557], ["Si", 0.3333, 0.5, 0.1557], ["Si", 0.5, 0.8333, 0.1557], ["Si", 0.5, 0.3333, 0.1557], ["Si", 0.6667, 0.6667, 0.1557], ["Si", 0.8333, 0.0, 0.1557], ["Si", 0.6667, 0.1667, 0.1557], ["Si", 0.8333, 0.5, 0.1557], ["Si", 0.0, 0.8333, 0.1557], ["Si", 0.0, 0.3333, 0.1557], ["C", 1.0, 0.5, 0.1685], ["C", 0.1667, 0.8333, 0.1685], ["C", 0.0, 0.0, 0.1685], ["C", 0.1667, 0.3333, 0.1685], ["C", 0.3333, 0.6667, 0.1685], ["C", 0.3333, 0.1667, 0.1685], ["C", 0.5, 0.5, 0.1685], ["C", 0.6667, 0.8333, 0.1685], ["C", 0.5, 1.0, 0.1685], ["C", 0.6667, 0.3333, 0.1685], ["C", 0.8333, 0.6667, 0.1685], ["C", 0.8333, 0.1667, 0.1685], ["Si", 1.0, 0.5, 0.2076], ["Si", 0.1667, 0.8333, 0.2076], ["Si", 0.0, 0.0, 0.2076], ["Si", 0.1667, 0.3333, 0.2076], ["Si", 0.3333, 0.6667, 0.2076], ["Si", 0.3333, 0.1667, 0.2076], ["Si", 0.5, 0.5, 0.2076], ["Si", 0.6667, 0.8333, 0.2076], ["Si", 0.5, 1.0, 0.2076], ["Si", 0.6667, 0.3333, 0.2076], ["Si", 0.8333, 0.6667, 0.2076], ["Si", 0.8333, 0.1667, 0.2076], ["C", 0.1667, 0.6667, 0.2206], ["C", 0.3333, 0.0, 0.2206], ["C", 0.1667, 0.1667, 0.2206], ["C", 0.3333, 0.5, 0.2206], ["C", 0.5, 0.8333, 0.2206], ["C", 0.5, 0.3333, 0.2206], ["C", 0.6667, 0.6667, 0.2206], ["C", 0.8333, 0.0, 0.2206], ["C", 0.6667, 0.1667, 0.2206], ["C", 0.8333, 0.5, 0.2206], ["C", 0.0, 0.8333, 0.2206], ["C", 0.0, 0.3333, 0.2206], ["H", 0.1667, 0.6667, 0.2426], ["H", 0.3333, 0.0, 0.2426], ["H", 0.1667, 0.1667, 0.2426], ["H", 0.3333, 0.5, 0.2426], ["H", 0.5, 0.8333, 0.2426], ["H", 0.5, 0.3333, 0.2426], ["H", 0.6667, 0.6667, 0.2426], ["H", 0.8333, 0.0, 0.2426], ["H", 0.6667, 0.1667, 0.2426], ["H", 0.8333, 0.5, 0.2426], ["H", 0.0, 0.8333, 0.2426], ["H", 0.0, 0.3333, 0.2426], ["Y", 0.0188, 0.2371, 0.94], ["Sr", 0.9397, 0.847, 0.9366], ["O", 0.4134, 0.0916, 0.7279], ["Sr", 0.658, 0.6841, 0.8176], ["O", 0.9739, 0.9812, 0.5984], ["O", 0.5061, 0.5021, 0.9652], ["O", 0.2006, 0.351, 0.9657], ["Sr", 0.9545, 0.5675, 0.756], ["O", 0.6357, 0.1026, 0.6758], ["O", 0.8535, 0.6501, 0.792], ["Y", 0.8128, 0.7988, 0.629], ["O", 0.634, 0.6767, 0.8946], ["O", 0.8483, 0.3185, 0.7863], ["O", 0.6668, 0.8257, 0.9651], ["O", 0.9026, 0.6383, 0.906], ["O", 0.6563, 0.3361, 0.6001], ["O", 0.3312, 0.6708, 0.5974], ["Y", 0.3187, 0.217, 0.7502], ["O", 0.2201, 0.6694, 0.7735], ["Y", 0.8404, 0.4985, 0.6226], ["Sr", 0.2901, 0.5225, 0.7457], ["Sr", 0.7489, 0.9104, 0.8756], ["O", 0.8369, 0.6688, 0.597], ["O", 0.1986, 0.9961, 0.7743], ["O", 0.5994, 0.472, 0.8387], ["Y", 0.0322, 0.8944, 0.6965], ["O", 0.5253, 0.8143, 0.8263], ["Y", 0.3891, 0.0838, 0.8068], ["Y", 0.2477, 0.3189, 0.6863], ["O", 0.5226, 0.9195, 0.9102], ["Sr", 0.6939, 0.0594, 0.6293], ["Sr", 0.4745, 0.6472, 0.9323], ["O", 0.8669, 0.206, 0.5987], ["O", 0.7903, 0.1127, 0.7216], ["O", 0.8375, 0.1856, 0.9669], ["Y", 0.4942, 0.3167, 0.9462], ["Sr", 0.9466, 0.0608, 0.7467], ["O", 0.2555, 0.6245, 0.6479], ["O", 0.8709, 0.1801, 0.8408], ["O", 0.7104, 0.5599, 0.6477], ["O", 0.417, 0.7917, 0.7156], ["O", 0.3379, 0.7033, 0.9642], ["Y", 0.3064, 0.8792, 0.7497], ["Y", 0.4915, 0.3581, 0.6288], ["O", 0.8719, 0.0391, 0.9153], ["O", 0.8694, 0.0063, 0.7942], ["Y", 0.0884, 0.4056, 0.6282], ["O", 0.018, 0.5161, 0.5974], ["O", 0.8914, 0.8297, 0.8448], ["Y", 0.6851, 0.0028, 0.9418], ["Y", 0.8699, 0.4802, 0.9377], ["O", 0.4105, 0.4097, 0.7215], ["Y", 0.7222, 0.3991, 0.817], ["O", 0.5115, 0.0149, 0.9663], ["O", 0.6434, 0.8294, 0.6556], ["O", 0.1276, 0.446, 0.7046], ["Y", 0.0004, 0.8684, 0.8057], ["Y", 0.6781, 0.0323, 0.8123], ["Y", 0.2871, 0.8231, 0.6233], ["O", 0.325, 0.1392, 0.9657], ["Sr", 0.6511, 0.5483, 0.6976], ["O", 0.4975, 0.5126, 0.5988], ["Y", 0.2203, 0.678, 0.69], ["O", 0.4999, 0.2759, 0.781], ["O", 0.8089, 0.8281, 0.7098], ["O", 0.6797, 0.3366, 0.9661], ["O", 0.6599, 0.8295, 0.5997], ["Y", 0.4259, 0.0802, 0.6842], ["Y", 0.6508, 0.9119, 0.6982], ["O", 0.5951, 0.3307, 0.9063], ["O", 0.8641, 0.4857, 0.8528], ["O", 0.4186, 0.4739, 0.6576], ["O", 0.2685, 0.8798, 0.6667], ["Y", 0.8745, 0.3081, 0.694], ["O", 0.8318, 0.6423, 0.9652], ["O", 0.159, 0.2876, 0.7688], ["O", 0.1428, 0.4821, 0.8309], ["O", 0.7877, 0.419, 0.7175], ["O", 0.147, 0.8401, 0.5971], ["O", 0.1484, 0.1108, 0.7133], ["O", 0.0767, 0.234, 0.6546], ["Y", 0.9718, 0.3772, 0.8658], ["O", 0.2075, 0.863, 0.826], ["O", 0.0186, 0.4949, 0.9668], ["O", 0.4862, 0.9853, 0.782], ["Sr", 0.4906, 0.0931, 0.8826], ["O", 0.176, 0.3184, 0.5985], ["Y", 0.0194, 0.2852, 0.8035], ["Y", 0.3209, 0.8843, 0.9399], ["Sr", 0.6524, 0.2093, 0.7505], ["O", 0.0027, 0.0403, 0.9664], ["O", 0.1419, 0.8295, 0.9658], ["Y", 0.2859, 0.7098, 0.8165], ["O", 0.5804, 0.1574, 0.8324], ["O", 0.483, 0.9858, 0.6004], ["O", 0.005, 0.9114, 0.6533], ["O", 0.3358, 0.1756, 0.5996], ["O", 0.9752, 0.3727, 0.9101], ["O", 0.1106, 0.7593, 0.7196], ["O", 0.344, 0.193, 0.6591], ["Sr", 0.0669, 0.7855, 0.8713], ["Y", 0.1418, 0.1086, 0.628], ["O", 0.9117, 0.4011, 0.6531], ["Y", 0.4666, 0.6515, 0.6306], ["Y", 0.6996, 0.5287, 0.8807], ["O", 0.2545, 0.946, 0.9019]]}, "structure_after_r2scan": {"lattice_angstrom": [[9.228, 5.328, 0.0], [-9.228, 5.328, 0.0], [0.0, 0.0, 48.518]], "sites_fractional": [["Si", 0.0061, 0.5044, 0.5651], ["Si", 0.1602, 0.8404, 0.564], ["Si", 0.989, 0.9945, 0.565], ["Si", 0.1708, 0.3325, 0.5648], ["Si", 0.3349, 0.6653, 0.5632], ["Si", 0.33, 0.1656, 0.565], ["Si", 0.4995, 0.5008, 0.565], ["Si", 0.663, 0.8321, 0.5653], ["Si", 0.4887, 0.9911, 0.5665], ["Si", 0.6612, 0.3283, 0.5657], ["Si", 0.8319, 0.6641, 0.5639], ["Si", 0.8371, 0.1723, 0.5659], ["C", 0.1681, 0.6725, 0.5524], ["C", 0.331, 0.0011, 0.5518], ["C", 0.1616, 0.1615, 0.5524], ["C", 0.334, 0.4989, 0.5512], ["C", 0.4988, 0.8329, 0.5516], ["C", 0.4981, 0.333, 0.5525], ["C", 0.6658, 0.6665, 0.5521], ["C", 0.8286, 0.0014, 0.5523], ["C", 0.6621, 0.1622, 0.554], ["C", 0.8323, 0.4956, 0.5528], ["C", 0.9936, 0.832, 0.5509], ["C", 0.0038, 0.3367, 0.5523], ["Si", 0.1669, 0.6679, 0.513], ["Si", 0.3332, 0.0003, 0.513], ["Si", 0.1654, 0.1652, 0.5132], ["Si", 0.3337, 0.4996, 0.5127], ["Si", 0.5003, 0.8338, 0.5129], ["Si", 0.4997, 0.3332, 0.5132], ["Si", 0.6663, 0.6667, 0.5131], ["Si", 0.8323, 0.0003, 0.5133], ["Si", 0.6654, 0.1652, 0.5138], ["Si", 0.833, 0.4986, 0.5133], ["Si", 0.9989, 0.8334, 0.5125], ["Si", 0.0007, 0.3339, 0.5132], ["C", 0.1667, 0.5, 0.5001], ["C", 0.3333, 0.8333, 0.5001], ["C", 0.1667, 1.0, 0.5001], ["C", 0.3333, 0.3333, 0.5001], ["C", 0.5, 0.6667, 0.5001], ["C", 0.5, 0.1667, 0.5001], ["C", 0.6667, 0.5, 0.5001], ["C", 0.8333, 0.8333, 0.5001], ["C", 0.6667, 1.0, 0.5001], ["C", 0.8333, 0.3333, 0.5001], ["C", 0.0, 0.6667, 0.5001], ["C", 0.0, 0.1667, 0.5001], ["Si", 0.1667, 0.5, 0.461], ["Si", 0.3333, 0.8333, 0.461], ["Si", 0.1667, 1.0, 0.461], ["Si", 0.3333, 0.3333, 0.461], ["Si", 0.5, 0.6667, 0.461], ["Si", 0.5, 0.1667, 0.461], ["Si", 0.6667, 0.5, 0.461], ["Si", 0.8333, 0.8333, 0.461], ["Si", 0.6667, 1.0, 0.461], ["Si", 0.8333, 0.3333, 0.461], ["Si", 0.0, 0.6667, 0.461], ["Si", 0.0, 0.1667, 0.461], ["C", 0.1667, 0.6667, 0.448], ["C", 0.3333, 0.0, 0.448], ["C", 0.1667, 0.1667, 0.448], ["C", 0.3333, 0.5, 0.448], ["C", 0.5, 0.8333, 0.448], ["C", 0.5, 0.3333, 0.448], ["C", 0.6667, 0.6667, 0.448], ["C", 0.8333, 0.0, 0.448], ["C", 0.6667, 0.1667, 0.448], ["C", 0.8333, 0.5, 0.448], ["C", 0.0, 0.8333, 0.448], ["C", 0.0, 0.3333, 0.448], ["Si", 0.1667, 0.6667, 0.4091], ["Si", 0.3333, 0.0, 0.4091], ["Si", 0.1667, 0.1667, 0.4091], ["Si", 0.3333, 0.5, 0.4091], ["Si", 0.5, 0.8333, 0.4091], ["Si", 0.5, 0.3333, 0.4091], ["Si", 0.6667, 0.6667, 0.4091], ["Si", 0.8333, 0.0, 0.4091], ["Si", 0.6667, 0.1667, 0.4091], ["Si", 0.8333, 0.5, 0.4091], ["Si", 0.0, 0.8333, 0.4091], ["Si", 0.0, 0.3333, 0.4091], ["C", 1.0, 0.5, 0.3963], ["C", 0.1667, 0.8333, 0.3963], ["C", 0.0, 0.0, 0.3963], ["C", 0.1667, 0.3333, 0.3963], ["C", 0.3333, 0.6667, 0.3963], ["C", 0.3333, 0.1667, 0.3963], ["C", 0.5, 0.5, 0.3963], ["C", 0.6667, 0.8333, 0.3963], ["C", 0.5, 1.0, 0.3963], ["C", 0.6667, 0.3333, 0.3963], ["C", 0.8333, 0.6667, 0.3963], ["C", 0.8333, 0.1667, 0.3963], ["Si", 1.0, 0.5, 0.3572], ["Si", 0.1667, 0.8333, 0.3572], ["Si", 0.0, 0.0, 0.3572], ["Si", 0.1667, 0.3333, 0.3572], ["Si", 0.3333, 0.6667, 0.3572], ["Si", 0.3333, 0.1667, 0.3572], ["Si", 0.5, 0.5, 0.3572], ["Si", 0.6667, 0.8333, 0.3572], ["Si", 0.5, 1.0, 0.3572], ["Si", 0.6667, 0.3333, 0.3572], ["Si", 0.8333, 0.6667, 0.3572], ["Si", 0.8333, 0.1667, 0.3572], ["C", 0.1667, 0.6667, 0.3442], ["C", 0.3333, 0.0, 0.3442], ["C", 0.1667, 0.1667, 0.3442], ["C", 0.3333, 0.5, 0.3442], ["C", 0.5, 0.8333, 0.3442], ["C", 0.5, 0.3333, 0.3442], ["C", 0.6667, 0.6667, 0.3442], ["C", 0.8333, 0.0, 0.3442], ["C", 0.6667, 0.1667, 0.3442], ["C", 0.8333, 0.5, 0.3442], ["C", 0.0, 0.8333, 0.3442], ["C", 0.0, 0.3333, 0.3442], ["H", 0.1667, 0.6667, 0.3222], ["H", 0.3333, 0.0, 0.3222], ["H", 0.1667, 0.1667, 0.3222], ["H", 0.3333, 0.5, 0.3222], ["H", 0.5, 0.8333, 0.3222], ["H", 0.5, 0.3333, 0.3222], ["H", 0.6667, 0.6667, 0.3222], ["H", 0.8333, 0.0, 0.3222], ["H", 0.6667, 0.1667, 0.3222], ["H", 0.8333, 0.5, 0.3222], ["H", 0.0, 0.8333, 0.3222], ["H", 0.0, 0.3333, 0.3222], ["Si", 0.0068, 0.4976, 0.9999], ["Si", 0.1635, 0.8305, 0.0003], ["Si", 0.9992, 0.0095, 0.999], ["Si", 0.1784, 0.3365, 0.9997], ["Si", 0.3357, 0.6693, 0.9982], ["Si", 0.325, 0.1545, 0.0004], ["Si", 0.5031, 0.5014, 0.9992], ["Si", 0.6676, 0.8308, 0.9994], ["Si", 0.5027, 0.0016, 0.0004], ["Si", 0.6713, 0.3344, 0.0006], ["Si", 0.8376, 0.6663, 0.9988], ["Si", 0.8353, 0.1706, 0.0017], ["C", 0.1688, 0.6663, 0.0126], ["C", 0.3334, 0.9951, 0.0133], ["C", 0.1682, 0.1673, 0.0135], ["C", 0.3393, 0.5052, 0.0124], ["C", 0.5022, 0.8338, 0.0123], ["C", 0.4986, 0.3299, 0.0114], ["C", 0.67, 0.6657, 0.0121], ["C", 0.8305, 0.0002, 0.0129], ["C", 0.6676, 0.1681, 0.0135], ["C", 0.8383, 0.5003, 0.0126], ["C", 0.9996, 0.8376, 0.0119], ["C", 0.0067, 0.3327, 0.0131], ["Si", 0.1672, 0.6665, 0.0516], ["Si", 0.3331, 0.9988, 0.052], ["Si", 0.1666, 0.1666, 0.0519], ["Si", 0.3345, 0.5014, 0.0515], ["Si", 0.5001, 0.8331, 0.0515], ["Si", 0.4993, 0.3326, 0.0513], ["Si", 0.6673, 0.6665, 0.0514], ["Si", 0.8326, 0.9996, 0.0518], ["Si", 0.6665, 0.1667, 0.0522], ["Si", 0.8344, 0.5002, 0.0516], ["Si", 0.9996, 0.8343, 0.0513], ["Si", 0.0016, 0.3332, 0.0519], ["C", 0.1667, 0.5, 0.0648], ["C", 0.3333, 0.8333, 0.0648], ["C", 0.1667, 1.0, 0.0648], ["C", 0.3333, 0.3333, 0.0648], ["C", 0.5, 0.6667, 0.0648], ["C", 0.5, 0.1667, 0.0648], ["C", 0.6667, 0.5, 0.0648], ["C", 0.8333, 0.8333, 0.0648], ["C", 0.6667, 1.0, 0.0648], ["C", 0.8333, 0.3333, 0.0648], ["C", 0.0, 0.6667, 0.0648], ["C", 0.0, 0.1667, 0.0648], ["Si", 0.1667, 0.5, 0.1038], ["Si", 0.3333, 0.8333, 0.1038], ["Si", 0.1667, 1.0, 0.1038], ["Si", 0.3333, 0.3333, 0.1038], ["Si", 0.5, 0.6667, 0.1038], ["Si", 0.5, 0.1667, 0.1038], ["Si", 0.6667, 0.5, 0.1038], ["Si", 0.8333, 0.8333, 0.1038], ["Si", 0.6667, 1.0, 0.1038], ["Si", 0.8333, 0.3333, 0.1038], ["Si", 0.0, 0.6667, 0.1038], ["Si", 0.0, 0.1667, 0.1038], ["C", 0.1667, 0.6667, 0.1168], ["C", 0.3333, 0.0, 0.1168], ["C", 0.1667, 0.1667, 0.1168], ["C", 0.3333, 0.5, 0.1168], ["C", 0.5, 0.8333, 0.1168], ["C", 0.5, 0.3333, 0.1168], ["C", 0.6667, 0.6667, 0.1168], ["C", 0.8333, 0.0, 0.1168], ["C", 0.6667, 0.1667, 0.1168], ["C", 0.8333, 0.5, 0.1168], ["C", 0.0, 0.8333, 0.1168], ["C", 0.0, 0.3333, 0.1168], ["Si", 0.1667, 0.6667, 0.1557], ["Si", 0.3333, 0.0, 0.1557], ["Si", 0.1667, 0.1667, 0.1557], ["Si", 0.3333, 0.5, 0.1557], ["Si", 0.5, 0.8333, 0.1557], ["Si", 0.5, 0.3333, 0.1557], ["Si", 0.6667, 0.6667, 0.1557], ["Si", 0.8333, 0.0, 0.1557], ["Si", 0.6667, 0.1667, 0.1557], ["Si", 0.8333, 0.5, 0.1557], ["Si", 0.0, 0.8333, 0.1557], ["Si", 0.0, 0.3333, 0.1557], ["C", 1.0, 0.5, 0.1685], ["C", 0.1667, 0.8333, 0.1685], ["C", 0.0, 0.0, 0.1685], ["C", 0.1667, 0.3333, 0.1685], ["C", 0.3333, 0.6667, 0.1685], ["C", 0.3333, 0.1667, 0.1685], ["C", 0.5, 0.5, 0.1685], ["C", 0.6667, 0.8333, 0.1685], ["C", 0.5, 1.0, 0.1685], ["C", 0.6667, 0.3333, 0.1685], ["C", 0.8333, 0.6667, 0.1685], ["C", 0.8333, 0.1667, 0.1685], ["Si", 1.0, 0.5, 0.2076], ["Si", 0.1667, 0.8333, 0.2076], ["Si", 0.0, 0.0, 0.2076], ["Si", 0.1667, 0.3333, 0.2076], ["Si", 0.3333, 0.6667, 0.2076], ["Si", 0.3333, 0.1667, 0.2076], ["Si", 0.5, 0.5, 0.2076], ["Si", 0.6667, 0.8333, 0.2076], ["Si", 0.5, 1.0, 0.2076], ["Si", 0.6667, 0.3333, 0.2076], ["Si", 0.8333, 0.6667, 0.2076], ["Si", 0.8333, 0.1667, 0.2076], ["C", 0.1667, 0.6667, 0.2206], ["C", 0.3333, 0.0, 0.2206], ["C", 0.1667, 0.1667, 0.2206], ["C", 0.3333, 0.5, 0.2206], ["C", 0.5, 0.8333, 0.2206], ["C", 0.5, 0.3333, 0.2206], ["C", 0.6667, 0.6667, 0.2206], ["C", 0.8333, 0.0, 0.2206], ["C", 0.6667, 0.1667, 0.2206], ["C", 0.8333, 0.5, 0.2206], ["C", 0.0, 0.8333, 0.2206], ["C", 0.0, 0.3333, 0.2206], ["H", 0.1667, 0.6667, 0.2426], ["H", 0.3333, 0.0, 0.2426], ["H", 0.1667, 0.1667, 0.2426], ["H", 0.3333, 0.5, 0.2426], ["H", 0.5, 0.8333, 0.2426], ["H", 0.5, 0.3333, 0.2426], ["H", 0.6667, 0.6667, 0.2426], ["H", 0.8333, 0.0, 0.2426], ["H", 0.6667, 0.1667, 0.2426], ["H", 0.8333, 0.5, 0.2426], ["H", 0.0, 0.8333, 0.2426], ["H", 0.0, 0.3333, 0.2426], ["Y", 0.019, 0.2724, 0.9416], ["Sr", 0.0053, 0.8719, 0.9373], ["O", 0.377, 0.0353, 0.7262], ["Sr", 0.6121, 0.6419, 0.8294], ["O", 0.9643, 0.9747, 0.5987], ["O", 0.508, 0.4978, 0.965], ["O", 0.2012, 0.345, 0.9662], ["Sr", 0.9203, 0.5182, 0.7542], ["O", 0.6157, 0.0609, 0.6759], ["O", 0.8209, 0.5794, 0.7936], ["Y", 0.7889, 0.7732, 0.6281], ["O", 0.6003, 0.6455, 0.8826], ["O", 0.7938, 0.2325, 0.789], ["O", 0.6646, 0.8256, 0.9651], ["O", 0.867, 0.6328, 0.9065], ["O", 0.6527, 0.3255, 0.6004], ["O", 0.3401, 0.6615, 0.5967], ["Y", 0.2799, 0.1579, 0.7492], ["O", 0.177, 0.6101, 0.7718], ["Y", 0.8331, 0.4832, 0.624], ["Sr", 0.2489, 0.4603, 0.7452], ["Sr", 0.7817, 0.9032, 0.8762], ["O", 0.835, 0.6567, 0.5976], ["O", 0.1587, 0.9323, 0.7732], ["O", 0.5605, 0.412, 0.8397], ["Y", 0.9947, 0.8405, 0.696], ["O", 0.4705, 0.7553, 0.8225], ["Y", 0.3486, 0.0204, 0.8053], ["Y", 0.2199, 0.2671, 0.6848], ["O", 0.5226, 0.9011, 0.9115], ["Sr", 0.6655, 0.0265, 0.6274], ["Sr", 0.4976, 0.6486, 0.9308], ["O", 0.8552, 0.194, 0.5995], ["O", 0.757, 0.0624, 0.7225], ["O", 0.832, 0.1852, 0.9677], ["Y", 0.4795, 0.3009, 0.9474], ["Sr", 0.9091, 0.0028, 0.747], ["O", 0.2196, 0.5652, 0.6466], ["O", 0.8287, 0.1105, 0.8434], ["O", 0.6946, 0.5351, 0.648], ["O", 0.3834, 0.7383, 0.7146], ["O", 0.3414, 0.6826, 0.9641], ["Y", 0.2735, 0.8219, 0.7475], ["Y", 0.4797, 0.3323, 0.628], ["O", 0.8829, 0.0787, 0.9122], ["O", 0.836, 0.9527, 0.7955], ["Y", 0.0467, 0.3413, 0.6272], ["O", 0.025, 0.5205, 0.5996], ["O", 0.8827, 0.7845, 0.8461], ["Y", 0.695, 0.0056, 0.9417], ["Y", 0.8618, 0.4916, 0.9398], ["O", 0.373, 0.3522, 0.7219], ["Y", 0.6838, 0.3469, 0.8169], ["O", 0.5099, 0.0079, 0.966], ["O", 0.6137, 0.7907, 0.6553], ["O", 0.0934, 0.3911, 0.7042], ["Y", 0.9633, 0.801, 0.8058], ["Y", 0.6369, 0.9799, 0.8113], ["Y", 0.245, 0.7625, 0.6202], ["O", 0.3106, 0.1292, 0.9668], ["Sr", 0.6125, 0.4996, 0.6964], ["O", 0.5016, 0.5025, 0.5993], ["Y", 0.1877, 0.6226, 0.6878], ["O", 0.4567, 0.2149, 0.7806], ["O", 0.7747, 0.78, 0.7101], ["O", 0.6757, 0.3371, 0.9662], ["O", 0.6561, 0.8243, 0.5993], ["Y", 0.4015, 0.0295, 0.6824], ["Y", 0.6193, 0.8655, 0.6977], ["O", 0.5595, 0.2992, 0.9064], ["O", 0.8198, 0.4208, 0.8549], ["O", 0.402, 0.4357, 0.6597], ["O", 0.2534, 0.829, 0.664], ["Y", 0.8382, 0.2576, 0.694], ["O", 0.8461, 0.6586, 0.9652], ["O", 0.1202, 0.2273, 0.7696], ["O", 0.0941, 0.4161, 0.8318], ["O", 0.7519, 0.3657, 0.7181], ["O", 0.1483, 0.8571, 0.5977], ["O", 0.111, 0.057, 0.7126], ["O", 0.0607, 0.1758, 0.6518], ["Y", 0.9328, 0.3162, 0.8678], ["O", 0.1674, 0.7991, 0.8251], ["O", 0.0149, 0.4842, 0.9663], ["O", 0.4516, 0.9333, 0.7797], ["Sr", 0.4671, 0.0605, 0.8827], ["O", 0.1886, 0.3339, 0.5981], ["Y", 0.9748, 0.2129, 0.8047], ["Y", 0.3277, 0.8529, 0.9405], ["Sr", 0.6139, 0.1549, 0.7501], ["O", 0.9916, 0.0363, 0.9661], ["O", 0.157, 0.8242, 0.9666], ["Y", 0.236, 0.6413, 0.815], ["O", 0.5365, 0.0978, 0.8321], ["O", 0.4592, 0.9631, 0.6002], ["O", 0.9846, 0.8529, 0.6526], ["O", 0.3297, 0.1676, 0.599], ["O", 0.9761, 0.3998, 0.9094], ["O", 0.0766, 0.7059, 0.7176], ["O", 0.3345, 0.156, 0.6589], ["Sr", 0.0465, 0.7216, 0.8724], ["Y", 0.1382, 0.0445, 0.6273], ["O", 0.8834, 0.3622, 0.654], ["Y", 0.4366, 0.6084, 0.6312], ["Y", 0.6743, 0.4891, 0.8802], ["O", 0.2301, 0.8975, 0.9034]]}, "definitions": "The barrier for holes is the channel's valence edge less the insulator's, and that for electrons is the insulator's conduction edge less the channel's. By our own rule, the glass's valence edge passes over one filled level for every 20 anions, which in oxides usually puts it 0.2 to 0.7 eV under the highest, and with nitrogen can put it further. Its conduction edge passes over up to as many empty levels that are spread over fewer than ten atoms.", "run_times": ["r²SCAN and HSE06 on the channel's crystal (8 atoms): 8 s on 16 vCPUs (Intel Xeon).", "melt, quench and vibrations of the glass with PET-MAD, 6 runs (101 atoms): 2,363 to 3,747 s each on 4 vCPUs (AMD EPYC).", "r²SCAN relaxation of the glass in the DFT code, 6 runs (101 atoms): 216 to 734 s each on 16 vCPUs (Intel Xeon).", "levels of the glass in the DFT code, once with HSE06 and twice with dielectric-dependent PBE0, 6 runs (101 atoms): 351 to 539 s each on 16 vCPUs (Intel Xeon).", "melt and quench of the insulator on the channel with PET-MAD, 10 runs (274 atoms): 1,150 to 2,114 s each on 16 vCPUs (AMD EPYC, Intel Xeon).", "r²SCAN relaxation of the stack in the DFT code, 10 runs (370 atoms): 335 to 698 s each on 16 vCPUs (Intel Xeon)."]}